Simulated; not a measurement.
{"formula": "SrCu3O4", "space_group": "Pm-3n", "property": "magnetic ground state among collinear orders", "method": {"name": "r²SCAN", "program": "dft", "known_error": "On insulators without a U in our tests, it told rightly whether a magnet has a net moment or is an antiferromagnet in 124 of 135, missed measured ordered moments by 0.4 μB on average, and gave an order to 9 of 22 that really have none. Its competing phases and elements may have used any of our builds. Put on one zero, their energies agreed within 0.13 meV per atom in nine of ten, but about one magnetic run in fifty ended in another state."}, "notes": ["The moments are spins alone, and a site's is that within a sphere whose radius is about 0.4 of its atom's shortest bond."], "caution": "Some of these results are doubtful; see the notes after them.", "values": {"magnetic_order": "antiferromagnetic", "kind_of_order_is_decided_in_this_method": true, "net_moment_μB_per_formula_unit": 0.0, "site_moments_μB": {"Cu": [0.51, -0.51], "O": [0.07, -0.07]}, "list_of_orders": [{"order": "the ground state's order (spins opposed in 1/3 of the Cu–Cu pairs at 2.83 Å, 2/3 at 3.47 Å and 1/3 at 5.30 Å)", "energy_meV_per_magnetic_atom": -46}, {"order": "spins opposed in 2/3 of the Cu–Cu pairs at 2.83 Å, 2/3 at 3.47 Å and 1/3 at 5.30 Å", "energy_meV_per_magnetic_atom": -46}, {"order": "spins opposed in half of the Cu–Cu pairs at 2.83 Å, half at 3.47 Å and half at 5.30 Å", "energy_meV_per_magnetic_atom": -41}, {"order": "spins opposed in none of the Cu–Cu pairs at 2.83 Å, 2/3 at 3.47 Å and 2/3 at 5.30 Å", "energy_meV_per_magnetic_atom": -26}, {"order": "spins opposed in all of the Cu–Cu pairs at 2.83 Å, half at 3.47 Å and half at 5.30 Å", "energy_meV_per_magnetic_atom": -9.9}, {"order": "parallel spins (0.3 μB on Cu)", "energy_meV_per_magnetic_atom": 0}]}, "structure": {"cell": {"a": 5.669}, "sites": [["Sr", "2a", 0, 0, 0], ["Cu", "6c", 0.25, 0, 0.5], ["O", "8e", 0.25, 0.25, 0.25]], "relaxed_in": "r²SCAN", "starting_structure": "a calculated one from the Alexandria database"}, "ground_state": {"method": "r²SCAN", "program": "dft", "energy_above_hull_meV_per_atom": 69}, "notes_on_the_results": {"notes": ["By their coarse meshes of k-points, the list's energies can be several meV off.", "Another structure of this formula, one built by analogy in space group Cmmm, lies 42 meV per atom below the crystal.", "Spins are opposed in 1/3 of the Cu–Cu pairs at 2.83 Å and in 2/3 at 3.47 Å.", "This is the lowest state found from 11 collinear starts. The list's distances and energies, per Cu, are from rougher runs with fewer k-points, on the structure relaxed from parallel spins. With the two compared states relaxed and with the full k-points, this state lies 50 meV per Cu below parallel spins. The list leaves out further states, from −26 up.", "In its magnetic order, a distortion strains the crystal by up to 0.3% and shifts atoms by up to 0.02 Å, which is averaged out in the structure that is given.", "Without a U, the gap in r²SCAN of a compound with moments on an open d shell can be several times too narrow."]}}